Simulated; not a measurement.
{"material": "amorphous Hf₇₈Sc₁₄Ta₈ oxide", "family": "amorphous high-κ oxides", "design": {"base": "Hf", "second": "Sc", "second_percent": 14, "third": "Ta", "third_percent": 8, "fourth": null, "fourth_percent": 0, "nitrogen": 0}, "nominal_atomic_percent": {"Hf": 26.26, "O": 66.33, "Sc": 4.71, "Ta": 2.69}, "method": "The learned potential PET-MAD-S 1.6 cooled 6 melts of about 100 atoms (starting temperature 4100 to 4500 K) at 89 to 300 K/ps, with its pressure corrected to DFT's, to 45% of their starting temperature, and then to 300 K in a few ps. r²SCAN+rVV10 then relaxed each glass's atoms and volume at 0 K. Springs kept the hot anions from pairing. So fast a quench leaves more disorder than a real glass has, and the composition may really crystallise or unmix. VASP then calculated the cells in r²SCAN+rVV10 at one k-point, without spin. A cell counts as relaxed if no force is over 0.15 eV/Å. A learned potential proposes how the ions follow a strain or a field, and directions in which it slides are pinned. That can leave one cell's modulus a fifth too high. The moduli are Voigt's averages, an upper bound. Neighbours are counted within 1.32 times the cation's usual distance to its three nearest anions, and their means are over the cations. The mean bond length averages each kind of bond's median. The formation energy is from the elements' crystals and molecules, whose runs had their own cutoff and k-meshes, with no correction. The electrons' responses are plain r²SCAN's. The spectrum is of independent electrons on a finer mesh, with the empty bands raised by HSE06's shift. Tauc's line is fitted where α is 30,000 to 200,000 per cm, and no gap is given where it ends well below the cells' lowest transitions. The index is at 633 nm, from ε∞ in a finite field, with that spectrum's dispersion.", "check_against_measurements": {"summary": "Against measurements on dense films and bulk glasses of oxides and oxynitrides, this method's mean error, and its root-mean-square error in a change, were: density 1% low and 5% (45 cases); Young's modulus 18% low and 21% (29 cases); index 1% high and 3% (34 cases); dielectric constant κ 3% low and 37% (76 cases); Tauc gap 13% low and 23% (31 cases, and 1 with no value). Over amorphous materials of all sorts, they were 1% high and 2% for 50 bond lengths, and 1% high and 13% for 53 coordination numbers. No formation energy or thermal conductivity was compared.", "properties": {"density": {"bar": "met", "least_change_taken_as_resolved": "12%"}, "Young's modulus": {"bar": "missed, with an error in a change of 21% (23% among films), against a bar of 11% and 64% for predicting no change", "least_change_taken_as_resolved": "26%"}, "refractive index": {"bar": "missed, with an error in a change of 4.1% among films, against a bar of 3.5% and 19% for predicting no change", "least_change_taken_as_resolved": "7%"}, "dielectric constant κ": {"bar": "missed, with an error in a change of 37% (45% among films), against a bar of 15% and 90% for predicting no change", "least_change_taken_as_resolved": "57%"}, "Tauc gap": {"bar": "missed, with an error in a change of 23%, against a bar of 9% and 39% for predicting no change", "least_change_taken_as_resolved": "26%"}, "mean bond length": {"bar": "missed, with an error in a change of 2.7% among films, against a bar of 2% and 22% for predicting no change", "least_change_taken_as_resolved": "4%"}, "mean coordination number": {"bar": "missed, with an error in a change of 13% (15% among films), against a bar of 10% and 69% for predicting no change", "least_change_taken_as_resolved": "17%"}}}, "density_g_per_cm3": {"mean": 8.801, "standard_error": 0.077, "cells": 6}, "youngs_modulus_gpa": {"mean": 153.673, "standard_error": 9.276, "cells": 5}, "refractive_index": {"mean": 2.122, "standard_error": 0.006, "cells": 4}, "static_dielectric_constant": {"mean": 21.321, "standard_error": 0.399, "cells": 4}, "tauc_gap_ev": {"mean": 5.181, "standard_error": 0.092, "cells": 4}, "mean_coordination": {"mean": 6.374, "standard_error": 0.059, "cells": 6}, "mean_bond_length_angstrom": {"mean": 2.101, "standard_error": 0.002, "cells": 6}, "formation_energy_ev_per_atom": {"mean": -3.687, "standard_error": 0.005, "cells": 6}, "reuss_lower_bound_on_youngs_modulus_gpa": 142.111, "neighbours": {"Hf": {"O": {"number": 6.447, "median_distance_angstrom": 2.107}}, "O": {"Hf": {"number": 2.562, "median_distance_angstrom": 2.107}, "Sc": {"number": 0.438, "median_distance_angstrom": 2.137}, "Ta": {"number": 0.235, "median_distance_angstrom": 1.971}}, "Sc": {"O": {"number": 6.25, "median_distance_angstrom": 2.137}}, "Ta": {"O": {"number": 5.875, "median_distance_angstrom": 1.971}}}, "spectrum": {"note": "Near and below the gap it includes the defect states that so fast a quench leaves.", "photon_energy_ev": [4.2, 4.7, 5.2, 5.7, 6.2, 6.7, 7.2, 7.7, 8.2], "epsilon_2": [0.0, 0.0, 0.034, 0.382, 1.332, 2.732, 4.05, 5.024, 5.409]}, "notes_on_the_results": {"remarks": ["1 of the 6 melts showed Bragg peaks at first, and ended amorphous only when cooled again, faster.", "Cell 3 gave no elastic constants. They came out unstable, which this method's noise can cause.", "HSE06's highest filled and lowest empty levels at Γ, which may be a defect's, lie 4.93, 5.39, 5.02, 5.03 eV apart in the cells. It puts the six levels on each side of the gap 1.12 eV further apart, on average, than r²SCAN does.", "Tauc's line is fitted to the cells' mean r²SCAN spectrum of independent electrons, raised by that much, where α is 30,000 to 200,000 cm⁻¹. α first reaches 10,000 cm⁻¹ at 5.40 eV and 100,000 cm⁻¹ at 6.00 eV.", "The cells' own indices are 2.123, 2.106, 2.130, 2.130, and those cells' mean density is 8.889 g/cm³."]}, "run_times": ["melt and quench on the learned potential PET-MAD-S 1.6 (with VASP's single points, to correct its pressure), 6 runs (98 to 104 atoms): 6,521 to 13,889 s each on 4 vCPUs (AMD EPYC).", "r²SCAN+rVV10 relaxation in VASP, 6 runs (98 to 104 atoms): 309 to 1,359 s each on 16 vCPUs (AMD EPYC, Intel Xeon).", "r²SCAN response to a field in VASP, 4 runs (98 to 104 atoms): 1,130 to 2,199 s each on 16 vCPUs (AMD EPYC).", "r²SCAN+rVV10 force constants in VASP, 4 runs (98 to 104 atoms): 364 to 1,243 s each on 16 vCPUs (AMD EPYC).", "r²SCAN+rVV10 elastic constants in VASP, 5 runs (98 to 104 atoms): 1,019 to 3,002 s each on 16 vCPUs (AMD EPYC, Intel Xeon).", "HSE06 levels in VASP, 4 runs (98 to 104 atoms): 345 to 576 s each on 16 vCPUs (AMD EPYC, Intel Xeon).", "r²SCAN optical spectrum in VASP, 4 runs (98 to 104 atoms): 487 to 1,086 s each on 16 vCPUs (AMD EPYC, Intel Xeon).", "r²SCAN+rVV10 elastic constants in VASP, with no result: 839 s on 16 vCPUs (AMD EPYC)."]}